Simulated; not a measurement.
{"formula": "MgFeVMo3O14", "space_group": "P2_1", "property": "electric field gradients and quadrupole couplings", "method": {"name": "r²SCAN+U (U = 2.5 eV on Fe, 1 eV on V and 2.7 eV on Mo)", "program": "dft", "known_error": "In our tests on 74 crystals, none a known magnet or with a U, 83 quadrupole couplings lay typically 10% from the measured ones, but small ones can be far off, and in four salts with nearly degenerate d orbitals Fe's Mössbauer splittings were mostly 1.6 to 3 times too large."}, "notes": ["The gradients are for atoms at rest. Vzz is the tensor's principal value of largest size. A coupling is the size of eQVzz/h, for the isotope's tabulated quadrupole moment Q (Stone, IAEA, INDC(NDS)-0833, 2021). A site's number counts its element's sites in the structure's order.", "The gradients are those of the magnetic state, whose order, uneven filling of the orbitals or slight distortion can give a site a gradient or an asymmetry that the structure's symmetry forbids. Where it makes a site's atoms differ, the largest is given. An NQR line leaves out the hyperfine field of that order, which would split it.", "The remaining notes are on the crystal's structure and ground state.", "In our tests on oxides, the gap in r²SCAN with a U missed measured ones by 0.5 eV on average, and was about as often too wide as too narrow.", "r²SCAN+U can choose the wrong magnetic order, or give one to a crystal that really has none."], "caution": "Some of these results are doubtful; see the notes after them.", "structure": {"cell": {"a": 8.323, "b": 8.997, "c": 8.534, "beta": 112.7}, "sites": [["Mg", "2a", 0.25, 0.0021, 0.4305], ["Fe", "2a", 0.2361, 0.0052, 0.0573], ["V", "2a", 0.1171, 0.6456, 0.9025], ["Mo", "2a", 0.0461, 0.627, 0.365], ["Mo", "2a", 0.3853, 0.3629, 0.6004], ["Mo", "2a", 0.4478, 0.3864, 0.1384], ["O", "2a", 0.0565, 0.0961, 0.8541], ["O", "2a", 0.1023, 0.086, 0.5463], ["O", "2a", 0.0964, 0.0754, 0.1888], ["O", "2a", 0.1163, 0.8088, 0.4001], ["O", "2a", 0.1268, 0.8112, 0.0018], ["O", "2a", 0.1899, 0.667, 0.7548], ["O", "2a", 0.2355, 0.4971, 0.4439], ["O", "2a", 0.262, 0.5124, 0.0582], ["O", "2a", 0.3048, 0.3281, 0.7513], ["O", "2a", 0.3757, 0.2015, 0.1019], ["O", "2a", 0.3879, 0.1974, 0.4989], ["O", "2a", 0.3972, 0.9339, 0.2929], ["O", "2a", 0.4021, 0.9356, 0.951], ["O", "2a", 0.4537, 0.916, 0.6428]], "relaxed_in": "r²SCAN+U (U = 2.5 eV on Fe, 1 eV on V and 2.7 eV on Mo)", "starting_structure": "a calculated one from the Materials Project"}, "values": {"sites": {"Mg": {"Vzz_1e21_V_per_m2": 0.23, "asymmetry": 0.6, "isotope": "25Mg", "quadrupole_coupling_size_MHz": 1.12, "highest_NQR_line_MHz": 0.317}, "Fe": {"Vzz_1e21_V_per_m2": -2.24, "asymmetry": 0.72}, "V": {"Vzz_1e21_V_per_m2": 3.98, "asymmetry": 0.29, "Vzz_axis": "at 72° to its shortest bond (to O)", "isotope": "51V", "quadrupole_coupling_size_MHz": 5.01, "highest_NQR_line_MHz": 1.06}, "Mo1": {"Vzz_1e21_V_per_m2": -5.36, "asymmetry": 0.51, "isotope": "95Mo", "quadrupole_coupling_size_MHz": 2.85, "highest_NQR_line_MHz": 0.818}, "Mo2": {"Vzz_1e21_V_per_m2": 3.96, "asymmetry": 0.56, "isotope": "95Mo", "quadrupole_coupling_size_MHz": 2.11, "highest_NQR_line_MHz": 0.6}, "Mo3": {"Vzz_1e21_V_per_m2": -5.85, "asymmetry": 0.29, "isotope": "95Mo", "quadrupole_coupling_size_MHz": 3.11, "highest_NQR_line_MHz": 0.918}, "O1": {"Vzz_1e21_V_per_m2": 4.21, "asymmetry": 0.73, "isotope": "17O", "quadrupole_coupling_size_MHz": 2.61, "highest_NQR_line_MHz": 0.722}, "O2": {"Vzz_1e21_V_per_m2": -2.64, "asymmetry": 0.77, "isotope": "17O", "quadrupole_coupling_size_MHz": 1.63, "highest_NQR_line_MHz": 0.449}, "O3": {"Vzz_1e21_V_per_m2": 3.99, "asymmetry": 0.39, "isotope": "17O", "quadrupole_coupling_size_MHz": 2.47, "highest_NQR_line_MHz": 0.72}, "O4": {"Vzz_1e21_V_per_m2": -2.75, "asymmetry": 0.89, "isotope": "17O", "quadrupole_coupling_size_MHz": 1.7, "highest_NQR_line_MHz": 0.458}, "O5": {"Vzz_1e21_V_per_m2": 3.84, "asymmetry": 0.95, "isotope": "17O", "quadrupole_coupling_size_MHz": 2.37, "highest_NQR_line_MHz": 0.633}, "O6": {"Vzz_1e21_V_per_m2": -1.96, "asymmetry": 0.88, "isotope": "17O", "quadrupole_coupling_size_MHz": 1.22, "highest_NQR_line_MHz": 0.328}, "O7": {"Vzz_1e21_V_per_m2": 5.76, "asymmetry": 0.08, "isotope": "17O", "quadrupole_coupling_size_MHz": 3.57, "highest_NQR_line_MHz": 1.07}, "O8": {"Vzz_1e21_V_per_m2": 5.04, "asymmetry": 0.17, "isotope": "17O", "quadrupole_coupling_size_MHz": 3.12, "highest_NQR_line_MHz": 0.93}, "O9": {"Vzz_1e21_V_per_m2": -2.56, "asymmetry": 0.79, "isotope": "17O", "quadrupole_coupling_size_MHz": 1.59, "highest_NQR_line_MHz": 0.434}, "O10": {"Vzz_1e21_V_per_m2": 4.43, "asymmetry": 0.5, "isotope": "17O", "quadrupole_coupling_size_MHz": 2.74, "highest_NQR_line_MHz": 0.789}, "O11": {"Vzz_1e21_V_per_m2": -3.45, "asymmetry": 0.5, "isotope": "17O", "quadrupole_coupling_size_MHz": 2.14, "highest_NQR_line_MHz": 0.613}, "O12": {"Vzz_1e21_V_per_m2": 4.05, "asymmetry": 0.46, "isotope": "17O", "quadrupole_coupling_size_MHz": 2.5, "highest_NQR_line_MHz": 0.723}, "O13": {"Vzz_1e21_V_per_m2": 4.39, "asymmetry": 0.38, "isotope": "17O", "quadrupole_coupling_size_MHz": 2.72, "highest_NQR_line_MHz": 0.793}, "O14": {"Vzz_1e21_V_per_m2": 2.68, "asymmetry": 0.81, "isotope": "17O", "quadrupole_coupling_size_MHz": 1.66, "highest_NQR_line_MHz": 0.453}}}, "ground_state": {"method": "r²SCAN+U", "program": "dft", "energy_above_hull_meV_per_atom": 16, "magnetic_order": "antiferromagnetic"}, "notes_on_the_results": {"notes": ["By Löwdin's projections, V's d orbitals hold 3.23 electrons, and dxy + dx²−y² − (dxz + dyz)/2 − dz² is +0.18, with z along the axis of Vzz. These counts move charge from anions to cations, so they compare only between sites with like neighbours, and to about 0.03 electron. A positive imbalance makes Vzz more positive, but uneven p orbitals, which aren't counted, often outweigh it.", "Where the asymmetry is near 1, Vzz's sign and axis say little."]}, "run_times": {"this_property": ["r²SCAN+U single point with electric field gradients (40 atoms, 72 k-points, spin-polarised): 3.1 min on 16 vCPUs (AMD EPYC).", "r²SCAN+U single point (40 atoms, 72 k-points, spin-polarised): 2.6 min on 16 vCPUs (AMD EPYC).", "Together these used 91 vCPU-minutes."]}}